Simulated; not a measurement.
{"formula": "RbK3Zn2Sn2", "space_group": "Pm", "property": "refractive index and optical absorption", "method": {"name": "r²SCAN by independent particles, moved to HSE06's gap, without excitons, local fields, phonons or spin–orbit coupling", "program": "dft", "known_error": "In our tests on 54 crystals with direct gaps over 1.2 eV, it missed the refractive index measured below the gap by 3% on average, while Abbe numbers were about a quarter too high, and absorption near the edge was often only half the measured."}, "caution": "The crystal's structure or ground state is in some doubt; see the notes after the results.", "values": {"refractive_index_at_long_wavelengths": 3.1, "electronic_permittivity": 9.62, "refractive_index_at_589_nm": 4.41, "refractive_index_at_589_nm_by_polarisation": {"at 36° from c": 3.55, "along b": 4.52, "at 53° from a": 5.07}, "birefringence_at_long_wavelengths": 0.656, "birefringence_at_589_nm": 1.52, "abbe_number": null, "onset_of_direct_absorption_at_1_per_μm_eV": 1.0, "onset_above_band_gap_eV": 0.36, "onset_of_direct_absorption_at_10_per_μm_eV": 1.8, "direct_absorption_at_589_nm_per_μm": 37, "efficiency_of_an_ideal_solar_cell_0.5_μm_thick_by_direct_absorption_percent": 15.9}, "structure": {"cell": {"a": 6.742, "b": 6.436, "c": 7.023, "beta": 106.59}, "sites": [["Rb", "1a", 0, 0, 0], ["K", "1a", 0.3416, 0, 0.6668], ["K", "1b", 0.0581, 0.5, 0.3557], ["K", "1b", 0.7146, 0.5, 0.686], ["Zn", "2c", 0.5327, 0.2501, 0.1769], ["Sn", "1a", 0.7667, 0, 0.4323], ["Sn", "1b", 0.2917, 0.5, 0.9267]], "relaxed_in": "r²SCAN", "starting_structure": "a calculated one from the Open Quantum Materials Database"}, "ground_state": {"method": "r²SCAN", "program": "dft", "energy_above_hull_meV_per_atom": 2, "magnetic_order": "none"}, "notes_on_the_results": {"notes": ["Every transition is moved up by 0.22 eV, which makes the least direct gap 0.96 eV, as in HSE06. The band gap in HSE06 is 0.65 eV, and without phonons nothing is absorbed between the two.", "The transition across r²SCAN's least direct gap, at Γ, is weak: its Kane energy 2|p|²/m is 0.24 eV, as a mean over polarisations. The first transition at that point whose mean Kane energy is 1 eV or more lies 0.81 eV higher.", "Some polarisation reaches 1 per μm at 0.96 eV, and at 1.41 eV all of them do, a spread of 0.44 eV. The first polarisation lies at 22° from c and the last along b, 90° apart.", "Up to 8 eV, the mean ε₂, smoothed by 0.1 eV, has peaks of 1.6 at 1.2 eV, 19 at 2.5 eV and 5.5 at 5.1 eV.", "Light of 589 nm lies above the direct gap, so the index there is the real part of a complex one, which we haven't tested and which can change fast with the wavelength. The mean index doesn't rise from 656 nm to 486, where it is 4.51 and 3.37, so it has no Abbe number.", "Sunlight (AM1.5G) offers 61.1 mA/cm² above the band gap of 0.65 eV, of which a film 500 nm thick on a mirror, with no reflection at its front, absorbs 47.0 by direct transitions. With only the radiative loss of a perfect absorber with that gap, a film's efficiency would be 15.9%.", "The onsets share the error of HSE06's gap. In our tests on 27 semiconductors to which it gave under 1 eV, HSE06 missed the measured gap by 0.2 eV on average.", "The remaining notes are on the crystal's structure and ground state.", "In r²SCAN, a gap as narrow as this crystal's is often half the real one, or less."]}, "run_times": {"this_property": ["HSE06 single point with band energies (8 atoms, 64 k-points, bands at 3 k-points): 27 s on 16 vCPUs (Intel Xeon).", "r²SCAN single point with independent-particle optics (8 atoms, 120 k-points, 60-point k-mesh for the optics, 94 bands, k·p interpolation between the k-points): 2.0 min on 4 vCPUs (Intel Xeon).", "r²SCAN single point with independent-particle optics (8 atoms, 120 k-points, 1 k-point for the optics, 15 empty bands): 55 s on 4 vCPUs (Intel Xeon).", "Together these used 19 vCPU-minutes."]}}